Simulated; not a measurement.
{"formula": "C11H11BrN2O2S", "space_group": "P-1", "property": "effective masses", "method": {"name": "r²SCAN+rVV10 without spin–orbit coupling or phonons, as the bare bands' conductivity masses, averaged over each edge's carriers at 300 K", "program": "The DFT code and BoltzTraP2 26.3.1"}, "notes": ["A carrier's mass is the harmonic mean over directions.", "The distance to the next band is the least at one k-point, among the states within 0.1 eV of the edge.", "Coordinates of k are in the reciprocal axes of the conventional cell.", "The remaining notes are on the crystal's structure and ground state.", "In a crystal of molecules, the gap in r²SCAN+rVV10 was typically 35 to 45% narrower than by G₀W₀ in our tests."], "values": {"electron_mass_mₑ": 5.9, "electron_masses_by_direction_mₑ": {"at 19° from [1−11]": 3.0, "at 20° from [10−1]": 7.8, "at 17° from [111]": 20}, "electron_density_of_states_mass_mₑ": 8.4, "effective_density_of_conduction_states_at_300_K_per_cm3": 6.1e+20, "conduction_bottom_at": "zone-boundary point k = (0, 0, 0.5)", "distance_to_the_next_conduction_band_eV": 0.0, "hole_mass_mₑ": 3.2, "hole_masses_by_direction_mₑ": {"at 15° from [1−10]": 1.5, "at 9° from [110]": 5.1, "at 6° from the normal to the ab plane": 11}, "hole_density_of_states_mass_mₑ": 3.3, "effective_density_of_valence_states_at_300_K_per_cm3": 1.5e+20, "valence_top_at": "zone-boundary point k = (0, 0, 0.5)", "distance_to_the_next_valence_band_eV": 0.1}, "structure": {"cell": {"a": 7.361, "b": 7.947, "c": 10.526, "alpha": 86.7, "beta": 78.12, "gamma": 86.22}, "sites": [["C", "2i", 0.0054, 0.1699, 0.2265], ["C", "2i", 0.1363, 0.1286, 0.1192], ["C", "2i", 0.1606, 0.7164, 0.7697], ["C", "2i", 0.1899, 0.9917, 0.3225], ["C", "2i", 0.2004, 0.5884, 0.6796], ["C", "2i", 0.2229, 0.5664, 0.1931], ["C", "2i", 0.2821, 0.7366, 0.8518], ["C", "2i", 0.2798, 0.3109, 0.5171], ["C", "2i", 0.3572, 0.4809, 0.6751], ["C", "2i", 0.4431, 0.6322, 0.8451], ["C", "2i", 0.481, 0.5044, 0.7578], ["H", "2i", 0.1067, 0.655, 0.2278], ["H", "2i", 0.1066, 0.5743, 0.6147], ["H", "2i", 0.1495, 0.2706, 0.5783], ["H", "2i", 0.1596, 0.8969, 0.5064], ["H", "2i", 0.1827, 0.4369, 0.2176], ["H", "2i", 0.2535, 0.837, 0.9196], ["H", "2i", 0.252, 0.4191, 0.4536], ["H", "2i", 0.2659, 0.5843, 0.0879], ["H", "2i", 0.3503, 0.8081, 0.3973], ["H", "2i", 0.3471, 0.2068, 0.4592], ["H", "2i", 0.4619, 0.3486, 0.0917], ["O", "2i", 0.3666, 0.6035, 0.2579], ["O", "2i", 0.4071, 0.3505, 0.5949], ["N", "2i", 0.0388, 0.0932, 0.3409], ["N", "2i", 0.2517, 0.9027, 0.4187], ["S", "2i", 0.3073, 0.9865, 0.1598], ["Br", "2i", 0.1652, 0.224, 0.9497]], "relaxed_in": "r²SCAN+rVV10", "starting_structure": "a measured one from the Crystallography Open Database"}, "ground_state": {"method": "r²SCAN+rVV10", "program": "dft", "energy_above_hull_meV_per_atom": 298, "magnetic_order": "none"}, "notes_on_the_results": {"on_the_method": {"known_error": "We have no test on crystals of molecules or on bands as narrow as its electrons' and holes', whose masses depend strongly on the functional, and whose real carriers often hop as small polarons."}}, "run_times": {"this_property": ["r²SCAN+rVV10 single point with band energies, 6 runs (56 atoms, 18 k-points): from 20 s (bands at 140 k-points) to 76 s (bands at 271 k-points) on 16 vCPUs, summing to 5.4 min.", "BoltzTraP2, band interpolation and Boltzmann transport (56 atoms, 6 bands, 717 irreducible k-points): 27 s on 4 vCPUs (AMD EPYC).", "Together these used 88 vCPU-minutes."]}}